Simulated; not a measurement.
{"material": "amorphous SiO₂/largely crystalline HfO₂ with an oxide layer of 75% Ge and 25% Pa", "family": "dipole layers between amorphous silica and largely crystalline hafnia", "design": {"dopant": "Pa", "codopant": "Ge", "share": 75}, "added_cations_1e14_per_cm2": {"Ge": 5.44, "Pa": 1.81}, "method": "Learned potentials made this structure. NEP89 quenched the two films, and PET-MAD relaxed them, and then, with every mass set to 25 u, melted the middle of the stack at 5000 K, held it at 3200 K for 4.5 ps, cooled it to 1400 K in 9 ps and then to 100 K, and relaxed it. r²SCAN at 500 eV (PAW, Γ point, dipole correction) then relaxed it for up to 12 steps, towards 0.12 eV/Å. Atoms tagged 0 stayed where the potentials put them, and those tagged 2 moved as one body. The undoped stacks' and crystalline oxides' values were calculated beforehand in the DFT code, with the same PAW files. A threshold shift is the vacuum step of a blank, which is the same stack with a layer of HfO₂, less this stack's.", "check_against_measurements": "This method missed its check: for six elements, differences between mean shifts were 0.32 V off, where 0.25 was allowed and predicting no change gives 0.44. That supports a large change's direction, and not its size. The other quantities are unchecked. No measured shift was compared for Ge. No measured shift was compared for Pa.", "limits": "There is no silicon channel, gate metal or fixed charge, and the layer was put at the interface by hand. The potentials have no explicit long-range electrostatics. PET-MAD's energies favour large dipoles more than r²SCAN's do, so it probably exaggerates differences between layers. The slab's free faces can set its gap. The melt's height is fixed by an assumed volume for each oxide, which the added thickness mostly repeats.", "note": "This is one small glass. Its step scatters from glass to glass by 0.6 to 1.2 V, depending on the layer, so only the mean of many is a prediction. A state's shares are as the DFT code divides it among the atoms, and another division would give other shares.", "zero_of_the_shifts": "The blank only adds HfO₂ to HfO₂, which should shift nothing, yet its vacuum step lies 0.26 ± 0.05 V from that of the stack with no layer, for an unknown cause. So the zero of these shifts is unsure by about that much, and those from the blank were mostly more negative than the measured ones. This layer's mean shift is negative from the blank and positive from the stack with no layer, so the calculation doesn't show which way it moves a threshold.", "threshold_shift_of_all_cells_V": {"mean": -0.126, "standard_error": 0.066, "cells": 125, "mean_from_the_stack_with_no_layer": 0.135}, "r2SCAN": {"vacuum_step_hafnia_less_silica_eV": -0.805, "slab_gap_eV": 2.844, "highest_filled_state_shares": {"O": 0.95, "Si": 0.0, "Hf": 0.05, "Ge": 0.0, "Pa": 0.0}, "lowest_empty_state_shares": {"O": 0.08, "Si": 0.0, "Hf": 0.0, "Ge": 0.0, "Pa": 0.92}, "threshold_shift_V": -0.561, "largest_force_left_eV_per_angstrom": 0.107, "dopants": {"Ge": {"effective_coordination_number": 3.97, "oxygen_bond_angstrom": 1.75, "share_of_its_oxygens_on_Si": 0.26, "share_of_its_oxygens_on_Hf": 0.21}, "Pa": {"effective_coordination_number": 4.96, "oxygen_bond_angstrom": 2.12, "share_of_its_oxygens_on_Si": 0.1, "share_of_its_oxygens_on_Hf": 0.4}}, "Si_O_Si_bridges": 44, "oxygens_on_one_Si": 8, "O_O_bonds": 0}, "structure_from_the_learned_potentials": {"cell_angstrom": [10.5, 10.5, 29.0], "elements": "O O O O O Si Si O Si Si Si Si O O O O O O Si O O O Si O Si Si O Si Si O O O O O O Si O O O O Si O O O O Si Si Si O O O Si Si Si O O O O O O O Si O O O Si O O Si Si O O Hf O O O Hf Hf O O O O Hf O O Hf O O Hf O Hf O O O Hf O O O O O Hf Hf O O O O O O O Hf O O O O O O O Hf Hf Hf Hf O O O O O Hf O O Hf Hf O O Hf Hf O O Hf Hf O Hf Hf O O Ge O O Pa Ge Ge O O O O O O O O O O Ge O O Pa O O Ge Ge O", "tags": "0001110111010010110000111011001110100011000101001010110000100111100011111221121121211121112222111222211222222112111211222111222222121121121112211111111111111111111111111", "positions_angstrom": [[0.65, 7.372, 8.525], [7.923, 1.244, 8.754], [8.606, 9.774, 5.741], [1.461, 2.14, 14.079], [0.921, 1.355, 11.439], [8.27, 6.638, 9.709], [7.054, 9.508, 6.183], [7.363, 6.434, 11.003], [8.006, 2.852, 9.126], [6.205, 6.206, 12.091], [3.577, 5.791, 7.116], [4.081, 9.676, 13.359], [9.646, 9.429, 8.048], [1.666, 3.479, 5.189], [9.02, 8.059, 10.05], [0.365, 2.667, 7.287], [9.548, 2.324, 13.157], [2.477, 6.283, 11.194], [6.63, 6.561, 6.919], [2.725, 1.775, 6.81], [2.504, 6.864, 6.516], [7.392, 6.573, 8.363], [2.959, 1.707, 14.571], [3.171, 0.499, 13.509], [5.393, 3.566, 10.985], [6.426, 0.661, 8.491], [5.595, 0.358, 9.797], [10.132, 4.402, 10.487], [10.016, 9.482, 6.48], [9.395, 3.806, 5.416], [9.31, 3.059, 10.06], [9.44, 5.549, 9.572], [5.187, 10.058, 12.215], [0.58, 0.2, 6.297], [4.716, 9.422, 14.8], [1.262, 1.297, 7.3], [8.175, 3.65, 7.729], [7.003, 2.709, 5.49], [6.606, 3.342, 9.882], [3.986, 4.174, 10.431], [0.353, 3.848, 6.14], [1.536, 0.612, 8.729], [5.041, 6.431, 7.207], [4.976, 2.122, 11.579], [3.737, 4.37, 6.37], [3.442, 6.988, 12.313], [5.783, 1.675, 5.799], [3.136, 2.977, 5.805], [9.862, 7.437, 12.74], [4.432, 2.27, 5.072], [3.124, 1.148, 16.115], [7.929, 3.869, 6.142], [2.658, 5.063, 10.101], [1.574, 0.337, 10.339], [6.676, 9.743, 7.756], [6.801, 7.912, 6.014], [5.627, 1.62, 7.433], [6.175, 0.134, 5.357], [4.883, 6.949, 11.558], [0.434, 5.36, 6.757], [0.163, 8.031, 6.064], [10.338, 8.594, 9.248], [0.695, 9.43, 10.361], [5.938, 4.596, 12.131], [3.151, 0.264, 10.683], [0.928, 6.899, 6.97], [2.892, 5.455, 8.547], [7.207, 5.324, 6.032], [4.685, 0.608, 11.083], [0.414, 1.445, 13.02], [1.229, 4.269, 10.184], [2.301, 3.772, 18.72], [3.328, 7.491, 18.615], [1.483, 10.431, 21.915], [10.227, 8.036, 23.925], [6.757, 6.315, 20.246], [6.787, 7.516, 18.438], [3.23, 1.348, 22.399], [3.218, 1.083, 20.105], [10.219, 3.784, 19.654], [6.731, 10.478, 23.87], [8.124, 3.563, 18.033], [10.228, 6.596, 22.402], [3.118, 8.525, 12.709], [2.438, 9.36, 17.842], [8.488, 4.876, 19.775], [4.978, 7.711, 22.112], [4.888, 0.667, 18.095], [1.532, 10.324, 19.694], [4.986, 6.219, 18.369], [4.979, 9.184, 23.5], [8.49, 5.182, 21.916], [3.229, 10.478, 23.872], [8.476, 7.708, 22.114], [3.276, 2.135, 18.197], [4.705, 3.14, 19.228], [6.774, 9.012, 19.985], [6.725, 8.037, 23.928], [4.979, 2.462, 22.108], [6.731, 5.227, 23.871], [4.98, 3.934, 23.499], [1.374, 5.072, 19.818], [3.596, 7.583, 16.377], [10.232, 5.227, 23.875], [3.23, 5.229, 23.873], [3.23, 8.038, 23.926], [8.49, 10.431, 21.916], [1.482, 5.181, 21.916], [10.232, 10.476, 23.873], [10.043, 7.419, 18.313], [8.268, 1.018, 18.36], [8.48, 2.46, 22.113], [3.269, 6.056, 20.29], [10.237, 0.942, 20.27], [0.086, 6.947, 16.43], [1.479, 7.709, 22.115], [6.974, 3.021, 14.418], [4.019, 9.728, 16.666], [3.228, 6.599, 22.401], [6.727, 6.598, 22.402], [1.48, 9.184, 23.501], [8.461, 8.73, 18.16], [6.834, 3.772, 20.113], [6.672, 7.232, 16.414], [4.984, 10.435, 21.915], [10.231, 2.787, 23.923], [8.48, 9.182, 23.501], [6.728, 2.788, 23.924], [1.482, 2.459, 22.112], [1.482, 3.933, 23.5], [8.596, 10.114, 19.741], [3.232, 2.787, 23.925], [10.478, 9.025, 19.55], [5.11, 4.963, 19.891], [6.729, 1.35, 22.4], [10.131, 6.318, 20.228], [2.621, 5.125, 16.186], [8.483, 3.933, 23.5], [5.034, 10.072, 19.849], [6.573, 1.06, 20.267], [6.568, 2.332, 18.627], [10.231, 1.346, 22.399], [4.981, 5.184, 21.914], [4.057, 2.886, 14.387], [9.885, 5.799, 13.393], [5.066, 8.743, 18.147], [8.466, 8.46, 14.806], [8.818, 9.222, 12.97], [3.851, 6.119, 15.431], [0.898, 5.472, 15.975], [9.808, 4.754, 12.016], [3.503, 6.198, 13.708], [6.635, 7.032, 13.425], [5.46, 2.787, 16.87], [1.509, 6.614, 18.522], [9.188, 1.743, 15.885], [7.785, 0.385, 13.656], [8.587, 5.598, 14.578], [0.83, 5.374, 14.219], [1.352, 1.269, 18.197], [7.529, 6.952, 14.987], [5.352, 5.184, 15.354], [0.03, 10.386, 13.369], [9.946, 2.428, 17.803], [3.291, 8.895, 20.127], [0.199, 4.091, 16.774], [8.334, 1.921, 14.389], [5.494, 3.427, 15.27], [8.433, 6.19, 18.275]]}, "structure_after_r2SCAN": {"cell_angstrom": [10.5, 10.5, 29.0], "elements": "O O O O O Si Si O Si Si Si Si O O O O O O Si O O O Si O Si Si O Si Si O O O O O O Si O O O O Si O O O O Si Si Si O O O Si Si Si O O O O O O O Si O O O Si O O Si Si O O Hf O O O Hf Hf O O O O Hf O O Hf O O Hf O Hf O O O Hf O O O O O Hf Hf O O O O O O O Hf O O O O O O O Hf Hf Hf Hf O O O O O Hf O O Hf Hf O O Hf Hf O O Hf Hf O Hf Hf O O Ge O O Pa Ge Ge O O O O O O O O O O Ge O O Pa O O Ge Ge O", "tags": "0001110111010010110000111011001110100011000101001010110000100111100011111221121121211121112222111222211222222112111211222111222222121121121112211111111111111111111111111", "positions_angstrom": [[0.65, 7.372, 8.525], [7.923, 1.244, 8.754], [8.606, 9.774, 5.741], [1.532, 1.72, 14.161], [1.059, 1.257, 11.447], [8.311, 6.506, 9.682], [7.054, 9.508, 6.183], [7.441, 6.177, 10.975], [7.991, 2.82, 9.099], [6.243, 5.896, 12.017], [3.577, 5.791, 7.116], [4.088, 9.208, 13.27], [9.646, 9.429, 8.048], [1.666, 3.479, 5.189], [9.035, 7.944, 10.075], [0.365, 2.667, 7.287], [9.655, 2.024, 13.126], [2.461, 5.907, 11.195], [6.63, 6.561, 6.919], [2.725, 1.775, 6.81], [2.504, 6.864, 6.516], [7.392, 6.573, 8.363], [2.983, 1.116, 14.592], [3.084, -0.053, 13.483], [5.358, 3.311, 10.939], [6.426, 0.661, 8.491], [5.627, 0.25, 9.785], [10.19, 4.248, 10.359], [10.016, 9.482, 6.48], [9.395, 3.806, 5.416], [9.313, 2.946, 9.99], [9.506, 5.452, 9.494], [5.142, 9.741, 12.139], [0.58, 0.2, 6.297], [4.754, 8.864, 14.68], [1.262, 1.297, 7.3], [8.175, 3.65, 7.729], [7.003, 2.709, 5.49], [6.563, 3.198, 9.824], [3.978, 3.889, 10.291], [0.353, 3.848, 6.14], [1.536, 0.612, 8.729], [5.041, 6.431, 7.207], [4.938, 1.884, 11.576], [3.737, 4.37, 6.37], [3.495, 6.523, 12.28], [5.783, 1.675, 5.799], [3.136, 2.977, 5.805], [10.174, 7.037, 12.826], [4.432, 2.27, 5.072], [3.097, 0.441, 16.086], [7.929, 3.869, 6.142], [2.67, 4.813, 10.01], [1.61, 0.24, 10.31], [6.676, 9.743, 7.756], [6.801, 7.912, 6.014], [5.627, 1.62, 7.433], [6.175, 0.134, 5.357], [4.906, 6.6, 11.463], [0.434, 5.36, 6.757], [0.163, 8.031, 6.064], [10.308, 8.559, 9.238], [0.658, 9.385, 10.346], [5.94, 4.305, 12.08], [3.172, 0.013, 10.605], [0.928, 6.899, 6.97], [2.892, 5.455, 8.547], [7.207, 5.324, 6.032], [4.683, 0.366, 11.068], [0.522, 1.165, 13.005], [1.248, 4.024, 9.964], [2.11, 2.71, 18.638], [3.251, 6.558, 18.424], [1.393, 9.362, 21.748], [10.137, 6.968, 23.758], [6.666, 5.295, 20.08], [6.716, 6.591, 18.299], [3.14, 0.279, 22.231], [3.159, 0.092, 19.976], [10.111, 2.809, 19.564], [6.642, 9.409, 23.702], [8.139, 2.623, 17.936], [10.138, 5.527, 22.234], [3.13, 8.034, 12.687], [2.408, 8.488, 17.696], [8.364, 3.895, 19.611], [4.889, 6.642, 21.944], [4.845, -0.223, 17.946], [1.44, 9.288, 19.549], [4.927, 5.329, 18.202], [4.89, 8.115, 23.332], [8.4, 4.114, 21.748], [3.139, 9.41, 23.704], [8.386, 6.64, 21.946], [3.124, 1.117, 18.154], [4.66, 2.338, 18.631], [6.699, 8.008, 19.847], [6.636, 6.968, 23.76], [4.889, 1.393, 21.94], [6.641, 4.158, 23.703], [4.89, 2.865, 23.331], [1.266, 4.111, 19.663], [3.589, 6.782, 16.203], [10.142, 4.159, 23.708], [3.14, 4.16, 23.706], [3.14, 6.97, 23.758], [8.401, 9.362, 21.748], [1.392, 4.112, 21.748], [10.142, 9.408, 23.706], [9.95, 6.459, 18.173], [8.271, 0.09, 18.174], [8.39, 1.391, 21.946], [3.182, 5.034, 20.095], [10.151, -0.068, 20.12], [0.064, 6.143, 16.281], [1.389, 6.64, 21.947], [7.039, 2.503, 14.03], [4.011, 8.876, 16.539], [3.138, 5.53, 22.233], [6.637, 5.529, 22.234], [1.39, 8.115, 23.333], [8.405, 7.8, 18.027], [6.694, 2.761, 19.917], [6.631, 6.596, 16.252], [4.894, 9.366, 21.747], [10.142, 1.718, 23.755], [8.39, 8.114, 23.333], [6.638, 1.719, 23.757], [1.392, 1.39, 21.944], [1.392, 2.864, 23.333], [8.507, 9.178, 19.573], [3.142, 1.718, 23.757], [10.417, 8.017, 19.421], [5.023, 3.999, 19.682], [6.639, 0.281, 22.232], [10.034, 5.323, 20.053], [2.66, 4.314, 16.077], [8.393, 2.864, 23.332], [4.98, 9.105, 19.691], [6.525, 0.041, 20.069], [6.549, 1.358, 18.379], [10.141, 0.277, 22.231], [4.891, 4.115, 21.746], [4.144, 2.206, 14.384], [10.021, 5.358, 13.383], [5.0, 7.843, 18.012], [8.51, 8.006, 14.7], [9.074, 8.77, 12.905], [3.891, 5.303, 15.302], [0.926, 4.655, 15.918], [9.916, 4.508, 11.896], [3.635, 5.596, 13.586], [6.638, 6.674, 13.367], [6.041, 1.657, 16.435], [1.435, 5.652, 18.348], [9.178, 1.073, 15.712], [7.959, -0.088, 13.344], [8.599, 5.147, 14.39], [0.878, 4.643, 14.153], [1.202, 0.249, 18.067], [7.581, 6.504, 14.869], [5.401, 4.401, 15.361], [0.164, 10.077, 13.231], [9.948, 1.539, 17.702], [3.206, 7.897, 19.966], [0.175, 3.321, 16.746], [8.396, 1.432, 14.213], [5.668, 2.678, 15.123], [8.326, 5.25, 18.103]]}, "run_times": ["melt and quench of 2 cells with the learned potential PET-MAD, 64 runs (169 atoms): 3,075 to 6,263 s each on 4 vCPUs (AMD EPYC, Intel Xeon).", "r²SCAN relaxation, 128 runs (169 atoms): 196 to 2,552 s each on 16 vCPUs (AMD EPYC, Intel Xeon).", "HSE06 single point, 4 runs (169 atoms): 433 to 587 s each on 16 vCPUs (AMD EPYC)."]}